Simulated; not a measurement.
{"material": "ZrO2 with Ti on 3.12% of the cation sites, stress-free", "wanted": "its permittivity, stiffness and piezoelectric constants", "series": ["Fluorite oxides with 1 Ti on cation sites, in a cell of 32 formula units, stress-free: the host changes", "ZrO2 with 1 X on cation sites, in a cell of 32 formula units, stress-free: the element X changes", "ZrO2 with n Ti on cation sites, in a cell of 32 formula units, stress-free: the number n changes"], "method": "Plane-wave PAW DFT in our DFT code, at 0 K, in a neutral periodic cell of 32 formula units, Zr31TiO64, with a smooth cutoff centred at 570 eV (510 in HSE06). Structures were searched with the learned potential PET-MAD, and relaxed on the forces of r²SCAN+rVV10. The cations are in one fixed quasi-random arrangement. The search for the tetragonal phase leans against forms in which Hf and Zr lose their eighth bond, so such a form can lie lower. The cell's edges are relaxed and its angles held, but for the monoclinic one. Values in r²SCAN, PBEsol, LDA and HSE06 are each relaxed again in that functional, on its own lattice. Gaps are between the last filled and the first empty level on four k-points that include Γ, after a search for lower electronic states. Optical permittivities and Born charges are by perturbation theory, on k-points that our DFT code refines. The ions' harmonic response, the stiffness and the Berry phases are by finite differences on the k-point (¼, ¼, ¼), and in HSE06 on those four points.", "definitions": "Permittivities are relative and at fixed strain, stiffnesses are at fixed field, and piezoelectric constants are the proper ones. All are those of one domain, with no part from moving walls, hopping defects or a change of phase. Axes 1, 2 and 3 are x, y and z, which lie along or near each cell's a, b and c. In the polar phase a is the long axis, and c points along the polarisation as counted from the fluorite structure. The tetragonal phase has a cell like the fluorite's, and its fourfold axis is that of its largest shift, which is usually a. d33f is along c, with the plane across it clamped. A mean is a third of the trace. The effective polar frequency is that at which one vibration with all the Born charges' strength would give the ions' part of the permittivity. The shifts are means along axis 3, for a field or a strain along it, and linearity is tested only there. Coordinations are Hoppe's effective ones.", "known_errors": ["Mean errors of r²SCAN+rVV10 against measurements at room temperature, with marks that were set beforehand: monoclinic and polar fluorites' static permittivity, 17% on 4 values (mark 25%); bulk yttria-stabilised zirconia's static permittivity, 21% on 4 values (mark 20%) and 44% on 1 change with doping, which misses; doped tetragonal and cubic films' static permittivity, 41% on 6 values (mark 25%), which misses; yttria-stabilised zirconia's optical permittivity, 9% on 1 value (mark 10%).", "For HfO2 and its alloys alone, the sizes were off by these amounts: static permittivity −31 to +145% (8 values).", "For ZrO2 and its alloys alone, the sizes were off by these amounts: static permittivity −11 to +27% (6 values); optical permittivity +9% (1 value).", "Laboratories differ by up to about half on these permittivities. Stiffnesses, piezoelectric constants, strained films and uncompensated vacancies weren't checked against measurements.", "Against denser k-meshes, in one or two doped cells, the semilocal permittivities, stiffnesses and e33 moved by 0.2% at most, and the shears' e by under 2%, but the one k-point splits tetragonal HfO2's two equal principal values by up to 6%.", "In 16 polar cells VASP, along our DFT code's patterns of shifts, differed on average by 2.9% in the ions' part of ε33, 3.7% in e33 and 0.6% in C33.", "In 3 doped hafnias, the standard deviation between two or three quasi-random arrangements was 0 to 2% in the monoclinic phase's mean static permittivity, 1 to 5% in the polar one's, 18 to 39% in the tetragonal one's and 7 to 43% in e33.", "In 5 doped zirconias, the standard deviation between two or three quasi-random arrangements was 0 to 1% in the monoclinic phase's mean static permittivity, 1 to 10% in the polar one's, 2 to 7% in the tetragonal one's and 3 to 32% in e33."], "phases": {"polar orthorhombic (Pca2₁)": {"mean_static_permittivity": {"r²SCAN+rVV10": 26.3, "r²SCAN": 27.3, "PBEsol": 27.7, "LDA": 25.5, "HSE06": 25.9}, "static_permittivity_11_22_33": {"r²SCAN+rVV10": [22.2, 28.4, 28.4], "r²SCAN": [22.6, 29.6, 29.6], "PBEsol": [23.6, 30.5, 29.0], "LDA": [22.1, 28.0, 26.5], "HSE06": [21.6, 27.9, 28.2]}, "mean_optical_permittivity": {"r²SCAN+rVV10": 5.12, "r²SCAN": 5.09, "PBEsol": 5.59, "LDA": 5.57, "HSE06": 4.72}, "e33_C_per_m2": {"r²SCAN+rVV10": -1.87, "r²SCAN": -1.77, "PBEsol": -1.73, "LDA": -1.85, "HSE06": -1.6}, "e31_C_per_m2": {"r²SCAN+rVV10": -2.2, "r²SCAN": -2.6, "PBEsol": -2.03, "LDA": -1.44, "HSE06": -2.52}, "e32_C_per_m2": {"r²SCAN+rVV10": -2.2, "r²SCAN": -2.27, "PBEsol": -2.05, "LDA": -1.85, "HSE06": -2.06}, "e15_C_per_m2": {"r²SCAN+rVV10": -0.37, "r²SCAN": -0.44, "PBEsol": -0.37, "LDA": -0.25, "HSE06": -0.43}, "e24_C_per_m2": {"r²SCAN+rVV10": 0.71, "r²SCAN": 0.68, "PBEsol": 0.77, "LDA": 0.8, "HSE06": 0.61}, "d33_pm_per_V": {"r²SCAN+rVV10": -2.9, "r²SCAN": -2.3, "PBEsol": -2.7, "LDA": -3.5, "HSE06": -1.9}, "d31_pm_per_V": {"r²SCAN+rVV10": -4.3, "r²SCAN": -6.7, "PBEsol": -3.9, "LDA": -1.4, "HSE06": -6.6}, "d32_pm_per_V": {"r²SCAN+rVV10": -3.5, "r²SCAN": -3.4, "PBEsol": -3.3, "LDA": -3.0, "HSE06": -2.8}, "d15_pm_per_V": {"r²SCAN+rVV10": -4.5, "r²SCAN": -5.9, "PBEsol": -4.7, "LDA": -2.7, "HSE06": -5.7}, "d24_pm_per_V": {"r²SCAN+rVV10": 8.1, "r²SCAN": 8.0, "PBEsol": 9.5, "LDA": 9.3, "HSE06": 7.0}, "d33f_pm_per_V": {"r²SCAN+rVV10": -5.14, "r²SCAN": -4.86, "PBEsol": -4.88, "LDA": -4.99, "HSE06": -4.16}, "C11_C22_C33_GPa": {"r²SCAN+rVV10": [351, 380, 369], "r²SCAN": [317, 375, 372], "PBEsol": [344, 368, 359], "LDA": [393, 390, 371], "HSE06": [317, 393, 389]}, "C23_C13_C12_GPa": {"r²SCAN+rVV10": [119, 97, 131], "r²SCAN": [116, 84, 114], "PBEsol": [119, 100, 133], "LDA": [130, 123, 160], "HSE06": [123, 84, 116]}, "C44_C55_C66_GPa": {"r²SCAN+rVV10": [86, 84, 124], "r²SCAN": [84, 76, 117], "PBEsol": [80, 80, 118], "LDA": [86, 91, 130], "HSE06": [87, 75, 117]}, "Hill_bulk_and_shear_moduli_GPa": {"r²SCAN+rVV10": [199, 107], "r²SCAN": [186, 102], "PBEsol": [197, 101], "LDA": [220, 109], "HSE06": [191, 105]}, "gap_eV": {"r²SCAN+rVV10": 3.43, "r²SCAN": 3.44, "PBEsol": 3.04, "LDA": 3.06, "HSE06": 4.82}, "lattice_constants_A": {"r²SCAN+rVV10": [5.267, 5.05, 5.075], "r²SCAN": [5.286, 5.062, 5.09], "PBEsol": [5.253, 5.041, 5.063], "LDA": [5.207, 5.006, 5.023], "HSE06": [5.271, 5.047, 5.077]}, "what_explains_them_in_r²SCAN+rVV10": {"volume_per_cation_site_A3": 33.75, "density_g_per_cm3": 5.996, "by_element": {"Ti": {"coordination": 5.8, "bond_A": 2.013, "bader_charge_e": 2.36, "mean_born_charge_e": 5.28, "shift_against_O_pm_per_MV_per_cm": 1.42, "shift_against_O_pm_per_percent_of_strain": -2.28}, "Zr": {"coordination": 6.7, "bond_A": 2.145, "bader_charge_e": 2.69, "mean_born_charge_e": 5.39, "shift_against_O_pm_per_MV_per_cm": 0.92, "shift_against_O_pm_per_percent_of_strain": -1.27}, "O": {"coordination": 3.4, "bond_A": 2.139, "bader_charge_e": -1.34, "mean_born_charge_e": -2.69}}, "largest_shear_stress_that_the_held_shape_leaves_GPa": 0.3, "anions'_mean_polar_shift_A": 0.285, "effective_polar_frequency_per_cm": 300, "ions'_part_of_the_permittivity_33": {"linear": 23.4, "between fields of ±1 MV/cm": 23.4}, "with_the_ions_clamped": {"e33_C_per_m2": 0.67, "C33_GPa": 424}, "ions'_part_of_e33_C_per_m2": {"linear": -2.54, "between strains of ±0.5%": -2.55}}}, "tetragonal (P4₂/nmc)": {"mean_static_permittivity": {"r²SCAN+rVV10": 48.0, "r²SCAN": 54.8, "PBEsol": 50.9, "LDA": 40.2, "HSE06": 50.8}, "static_permittivity's_principal_values": {"r²SCAN+rVV10": [18.7, 62.1, 63.1], "r²SCAN": [18.3, 72.4, 73.7], "PBEsol": [20.1, 65.7, 67.1], "LDA": [21.3, 49.4, 50.0], "HSE06": [18.7, 66.9, 66.9]}, "mean_optical_permittivity": {"r²SCAN+rVV10": 5.14, "r²SCAN": 5.11, "PBEsol": 5.62, "LDA": 5.64, "HSE06": 4.76}, "Hill_bulk_and_shear_moduli_GPa": {"r²SCAN+rVV10": [192, 69]}, "gap_eV": {"r²SCAN+rVV10": 3.92, "r²SCAN": 3.92, "PBEsol": 3.51, "LDA": 3.53, "HSE06": 5.3}, "lattice_constants_A": {"r²SCAN+rVV10": [5.199, 5.077, 5.077], "r²SCAN": [5.225, 5.087, 5.087], "PBEsol": [5.176, 5.064, 5.064], "LDA": [5.104, 5.028, 5.028], "HSE06": [5.201, 5.07, 5.07]}, "share_of_Hf_and_Zr_with_eight_bonds_of_those_that_vacancies_allow": {"r²SCAN+rVV10": 1.0, "r²SCAN": 1.0, "PBEsol": 1.0, "LDA": 1.0, "HSE06": 1.0}, "what_explains_them_in_r²SCAN+rVV10": {"volume_per_cation_site_A3": 33.5, "density_g_per_cm3": 6.041, "by_element": {"Ti": {"coordination": 4.1, "bond_A": 1.881, "bader_charge_e": 2.32, "mean_born_charge_e": 5.02, "shift_against_O_pm_per_MV_per_cm": 2.72}, "Zr": {"coordination": 6.7, "bond_A": 2.153, "bader_charge_e": 2.7, "mean_born_charge_e": 5.46, "shift_against_O_pm_per_MV_per_cm": 2.26}, "O": {"coordination": 3.2, "bond_A": 2.142, "bader_charge_e": -1.34, "mean_born_charge_e": -2.72}}, "anions'_mean_tetragonal_shift_along_a_b_c_A": [0.27, 0.03, 0.03], "effective_polar_frequency_per_cm": 213, "ions'_part_of_the_permittivity_33": {"linear": 57.3, "between fields of ±1 MV/cm": 57.3}}}, "monoclinic (P2₁/c)": {"mean_static_permittivity": {"r²SCAN+rVV10": 20.5, "r²SCAN": 20.8, "PBEsol": 21.2, "LDA": 20.1, "HSE06": 20.0}, "static_permittivity's_principal_values": {"r²SCAN+rVV10": [16.4, 21.6, 23.5], "r²SCAN": [16.9, 21.7, 23.8], "PBEsol": [17.2, 22.2, 24.4], "LDA": [16.2, 21.0, 23.1], "HSE06": [16.6, 20.6, 22.9]}, "mean_optical_permittivity": {"r²SCAN+rVV10": 4.95, "r²SCAN": 4.91, "PBEsol": 5.37, "LDA": 5.36, "HSE06": 4.55}, "Hill_bulk_and_shear_moduli_GPa": {"r²SCAN+rVV10": [167, 92]}, "gap_eV": {"r²SCAN+rVV10": 3.43, "r²SCAN": 3.4, "PBEsol": 3.02, "LDA": 3.06, "HSE06": 4.74}, "lattice_constants_A": {"r²SCAN+rVV10": [5.285, 5.118, 5.221], "r²SCAN": [5.326, 5.144, 5.214], "PBEsol": [5.29, 5.118, 5.2], "LDA": [5.234, 5.075, 5.172], "HSE06": [5.32, 5.14, 5.186]}, "what_explains_them_in_r²SCAN+rVV10": {"angles_deg": [90.0, 90.0, 99.2], "volume_per_cation_site_A3": 34.86, "density_g_per_cm3": 5.805, "by_element": {"Ti": {"coordination": 5.8, "bond_A": 2.015, "bader_charge_e": 2.35, "mean_born_charge_e": 5.19, "shift_against_O_pm_per_MV_per_cm": 0.99}, "Zr": {"coordination": 6.7, "bond_A": 2.141, "bader_charge_e": 2.68, "mean_born_charge_e": 5.31, "shift_against_O_pm_per_MV_per_cm": 0.57}, "O": {"coordination": 3.4, "bond_A": 2.137, "bader_charge_e": -1.34, "mean_born_charge_e": -2.66}}, "largest_shear_stress_that_the_held_shape_leaves_GPa": 0.2, "effective_polar_frequency_per_cm": 345, "ions'_part_of_the_permittivity_33": {"linear": 16.5, "between fields of ±1 MV/cm": 16.5}}}}, "changes": {"from": "ZrO2, stress-free", "the polar phase's mean static permittivity": {"r²SCAN+rVV10": 1.3, "r²SCAN": 1.5, "PBEsol": 1.3, "LDA": 1.0, "HSE06": 1.1, "methods_agree_on_the_sign": "yes"}, "the polar phase's e33, in C/m²": {"r²SCAN+rVV10": -0.21, "r²SCAN": -0.29, "PBEsol": -0.17, "LDA": -0.07, "HSE06": -0.19, "methods_agree_on_the_sign": "yes"}, "the polar phase's d33 with its plane clamped, in pm/V": {"r²SCAN+rVV10": -0.71, "r²SCAN": -0.96, "PBEsol": -0.59, "LDA": -0.23, "HSE06": -0.6, "methods_agree_on_the_sign": "yes"}, "the tetragonal phase's mean static permittivity": {"r²SCAN+rVV10": -0.7, "r²SCAN": -2.0, "PBEsol": -0.6, "LDA": 0.0, "HSE06": -1.5, "methods_agree_on_the_sign": "too close to tell"}, "the monoclinic phase's mean static permittivity": {"r²SCAN+rVV10": 0.7, "r²SCAN": 0.7, "PBEsol": 0.6, "LDA": 0.6, "HSE06": 0.8, "methods_agree_on_the_sign": "yes"}}, "r²SCAN+rVV10_structure_of_the_polar_phase": {"cell_A": [[10.534, 0.0, 0.0], [0.0, 10.101, 0.0], [0.0, 0.0, 10.15]], "fractional_positions": {"Ti": "0.9802 0.9970 0.9969", "Zr": "0.9843 0.9907 0.5009; 0.0145 0.7619 0.7545; 0.0165 0.7603 0.2484; 0.9847 0.4906 0.9998; 0.9855 0.4931 0.4995; 0.0146 0.2576 0.7499; 0.0147 0.2566 0.2505; 0.7656 0.9909 0.7519; 0.7680 0.9916 0.2471; 0.7368 0.7587 0.9992; 0.7344 0.7589 0.4999; 0.7656 0.4918 0.7494; 0.7662 0.4912 0.2506; 0.7351 0.2578 0.9993; 0.7353 0.2581 0.5001; 0.4854 0.9907 0.0004; 0.4847 0.9907 0.5000; 0.5147 0.7584 0.7502; 0.5162 0.7576 0.2503; 0.4848 0.4914 0.0007; 0.4844 0.4912 0.4997; 0.5153 0.2586 0.7495; 0.5160 0.2580 0.2502; 0.2645 0.9918 0.7516; 0.2653 0.9898 0.2505; 0.2335 0.7602 0.0020; 0.2336 0.7583 0.5018; 0.2644 0.4927 0.7503; 0.2647 0.4906 0.2489; 0.2357 0.2554 0.9975; 0.2346 0.2581 0.5001", "O": "0.8658 0.8573 0.8746; 0.8834 0.8555 0.6244; 0.8659 0.8550 0.3721; 0.8922 0.8631 0.1188; 0.9330 0.5911 0.8209; 0.8159 0.5896 0.5682; 0.9343 0.5898 0.3186; 0.8176 0.5910 0.0709; 0.8656 0.3558 0.8735; 0.8847 0.3566 0.6239; 0.8668 0.3549 0.3737; 0.8849 0.3535 0.1232; 0.9361 0.0882 0.8274; 0.8180 0.0913 0.5734; 0.9335 0.0901 0.3218; 0.8200 0.0873 0.0639; 0.6156 0.8939 0.8745; 0.6339 0.8945 0.6249; 0.6167 0.8941 0.3740; 0.6371 0.8922 0.1241; 0.6839 0.6605 0.8187; 0.5658 0.6605 0.5688; 0.6837 0.6590 0.3196; 0.5670 0.6597 0.0686; 0.6158 0.3938 0.8743; 0.6342 0.3940 0.6241; 0.6163 0.3934 0.3746; 0.6351 0.3936 0.1242; 0.6842 0.1602 0.8185; 0.5665 0.1601 0.5681; 0.6858 0.1596 0.3178; 0.5685 0.1583 0.0699; 0.3646 0.8564 0.8751; 0.3833 0.8559 0.6253; 0.3662 0.8545 0.3751; 0.3864 0.8559 0.1248; 0.4334 0.5896 0.8190; 0.3163 0.5898 0.5697; 0.4337 0.5884 0.3182; 0.3159 0.5893 0.0694; 0.3651 0.3560 0.8746; 0.3838 0.3560 0.6246; 0.3655 0.3555 0.3742; 0.3850 0.3546 0.1239; 0.4340 0.0903 0.8200; 0.3161 0.0893 0.5691; 0.4346 0.0894 0.3192; 0.3167 0.0892 0.0689; 0.1102 0.9001 0.8825; 0.1330 0.8945 0.6282; 0.1163 0.8938 0.3770; 0.1376 0.8902 0.1281; 0.1830 0.6633 0.8197; 0.0659 0.6606 0.5716; 0.1836 0.6586 0.3212; 0.0681 0.6560 0.0714; 0.1150 0.3941 0.8736; 0.1342 0.3939 0.6239; 0.1154 0.3928 0.3734; 0.1342 0.3856 0.1229; 0.1854 0.1629 0.8153; 0.0661 0.1594 0.5695; 0.1832 0.1592 0.3176; 0.0629 0.1443 0.0638"}}, "run_times": ["one phase's search with PET-MAD, and its r²SCAN+rVV10 relaxations in our DFT code, 3 runs (96 atoms): 187 to 346 s each on 4 vCPUs (AMD EPYC).", "one phase's search with PET-MAD, and its r²SCAN+rVV10 relaxations in our DFT code, 3 runs (96 atoms): 133 to 187 s each on 8 vCPUs (AMD EPYC).", "r²SCAN+rVV10 relaxations and responses to fields and strains, for 3 phases, in our DFT code (96 atoms): 3,618 s on 8 vCPUs (AMD EPYC).", "the phases relaxed again in r²SCAN, in our DFT code, with steps from PET-MAD (96 atoms): 187 s on 4 vCPUs (AMD EPYC).", "r²SCAN relaxations and responses to fields and strains, for 3 phases, in our DFT code (96 atoms): 1,904 s on 8 vCPUs (AMD EPYC).", "the phases relaxed again in PBEsol, in our DFT code, with steps from PET-MAD (96 atoms): 121 s on 4 vCPUs (AMD EPYC).", "PBEsol relaxations and responses to fields and strains, for 3 phases, in our DFT code (96 atoms): 1,367 s on 8 vCPUs (AMD EPYC).", "the phases relaxed again in LDA, in our DFT code, with steps from PET-MAD (96 atoms): 213 s on 4 vCPUs (AMD EPYC).", "LDA relaxations and responses to fields and strains, for 3 phases, in our DFT code (96 atoms): 1,189 s on 8 vCPUs (AMD EPYC).", "HSE06 relaxations and responses to fields and strains, for 3 phases, in our DFT code (96 atoms): 318 s on one H200."]}